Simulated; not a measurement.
{"series": "Core levels of the products of the adsorption of SiHMe3 on bare silicides and aluminides", "what_changes": "the compound", "about": "These values are gathered from the members' own records, and the series may have further members that aren't given here. A pair of members is compared in the methods that have both. The methods disagree on it if two put it in opposite orders, each by more than any stated margin, and it's otherwise too close to tell if one is within that margin. Signs are counted likewise. A percentage is null where the mean size is within the margin. Agreement between methods doesn't show that they're right.", "quantities": [{"quantity": "Si 2p3/2 binding energy from the Fermi level, in eV", "methods_and_checks": ["Plane-wave PAW DFT in VASP 6.6.1, as the difference of total energies with and without a core hole, corrected on a surface for the hole's periodic images. Each functional takes the same structure, which r²SCAN+rVV10 in our DFT code relaxed, mostly from a learned potential's proposal. Each element's binding energies are tied to one measured line, so the functionals' agreement on their size shows little, and it's their changes between members that test them. The runs have a frozen core, and on our test molecules r²SCAN's 2p shifts of Al, Si, P and S were on average 6 to 7% larger than all-electron PySCF's, by up to 0.6 eV, and some metals' were off by as large a share or more. A small shift whose initial- and final-state parts nearly cancel can be off by a larger one. A member with unlike atoms of an element gives the sort that its note names. Unless the quantity names an element, that atom can be of another element from one member to the next, as the one that binds comes first. Outside metals each face has its own zero, its vacuum level, so a change of binding energy between faces includes that of their potentials, and spectra wouldn't show it as it stands. Members can differ in their site and coverage, and their own records have the known errors."], "members": [{"member": "bare C54-TiSi₂(001)", "note": "2p3/2 of Si in C3H9Si, bonded to 3 C, and to Si of the surface; its sort is unchecked against measurements", "r²SCAN": 100.17, "RPBE": 100.17, "PBEsol": 100.2}, {"member": "bare CoSi₂(111), ending in a Si–Co–Si trilayer", "note": "2p3/2 of Si in C3H9Si, bonded to 3 C, and to Co of the surface; its sort is unchecked against measurements", "r²SCAN": 99.18, "RPBE": 99.27, "PBEsol": 99.34}, {"member": "bare RuAl(110)", "note": "2p3/2 of Si in C2H6Si, bonded to 2 C, and to 2 Ru of the surface; its sort is unchecked against measurements", "r²SCAN": 99.35, "RPBE": 99.41, "PBEsol": 99.46}], "agreement": {"margin": 0.1, "all methods": {"on_each_member's_sign": {"agree": 3, "disagree": 0}, "on_each_pair's_order": {"agree": 3, "disagree": 0}}, "RPBE against r²SCAN": {"on_each_member's_sign": {"agree": 3, "disagree": 0}, "on_each_pair's_order": {"agree": 3, "disagree": 0}, "mean_difference": 0.05, "mean_absolute_difference_as_percent_of_the_mean_size": 0.1, "mean_absolute_difference_in_changes_between_members_as_percent_of_their_mean_size": 9.1}, "PBEsol against r²SCAN": {"on_each_member's_sign": {"agree": 3, "disagree": 0}, "on_each_pair's_order": {"agree": 3, "disagree": 0}, "mean_difference": 0.1, "mean_absolute_difference_as_percent_of_the_mean_size": 0.1, "mean_absolute_difference_in_changes_between_members_as_percent_of_their_mean_size": 13.1}}}, {"quantity": "shift from free SiHMe3's Si bonded to H and 3 C, in eV", "methods_and_checks": ["Plane-wave PAW DFT in VASP 6.6.1, as the difference of total energies with and without a core hole, corrected on a surface for the hole's periodic images. Each functional takes the same structure, which r²SCAN+rVV10 in our DFT code relaxed, mostly from a learned potential's proposal. Each element's binding energies are tied to one measured line, so the functionals' agreement on their size shows little, and it's their changes between members that test them. The runs have a frozen core, and on our test molecules r²SCAN's 2p shifts of Al, Si, P and S were on average 6 to 7% larger than all-electron PySCF's, by up to 0.6 eV, and some metals' were off by as large a share or more. A small shift whose initial- and final-state parts nearly cancel can be off by a larger one. A member with unlike atoms of an element gives the sort that its note names. Unless the quantity names an element, that atom can be of another element from one member to the next, as the one that binds comes first. Outside metals each face has its own zero, its vacuum level, so a change of binding energy between faces includes that of their potentials, and spectra wouldn't show it as it stands. Members can differ in their site and coverage, and their own records have the known errors."], "members": [{"member": "bare C54-TiSi₂(001)", "note": "2p3/2 of Si in C3H9Si, bonded to 3 C, and to Si of the surface; counted from free SiHMe3's Si bonded to H and 3 C; its sort is unchecked against measurements", "r²SCAN": -2.04, "RPBE": -2.09, "PBEsol": -1.95}, {"member": "bare CoSi₂(111), ending in a Si–Co–Si trilayer", "note": "2p3/2 of Si in C3H9Si, bonded to 3 C, and to Co of the surface; counted from free SiHMe3's Si bonded to H and 3 C; its sort is unchecked against measurements", "r²SCAN": -1.5, "RPBE": -1.59, "PBEsol": -1.46}, {"member": "bare RuAl(110)", "note": "2p3/2 of Si in C2H6Si, bonded to 2 C, and to 2 Ru of the surface; counted from free SiHMe3's Si bonded to H and 3 C; its sort is unchecked against measurements", "r²SCAN": -1.87, "RPBE": -1.93, "PBEsol": -1.74}], "agreement": {"margin": 0.1, "all methods": {"on_each_member's_sign": {"agree": 3, "disagree": 0}, "on_each_pair's_order": {"agree": 3, "disagree": 0}}, "RPBE against r²SCAN": {"on_each_member's_sign": {"agree": 3, "disagree": 0}, "on_each_pair's_order": {"agree": 3, "disagree": 0}, "mean_difference": -0.0667, "mean_absolute_difference_as_percent_of_the_mean_size": 3.7, "mean_absolute_difference_in_changes_between_members_as_percent_of_their_mean_size": 7.4}, "PBEsol against r²SCAN": {"on_each_member's_sign": {"agree": 3, "disagree": 0}, "on_each_pair's_order": {"agree": 3, "disagree": 0}, "mean_difference": 0.0867, "mean_absolute_difference_as_percent_of_the_mean_size": 4.8, "mean_absolute_difference_in_changes_between_members_as_percent_of_their_mean_size": 16.7}}}, {"quantity": "C 1s binding energy from the Fermi level, in eV", "methods_and_checks": ["Plane-wave PAW DFT in VASP 6.6.1, as the difference of total energies with and without a core hole, corrected on a surface for the hole's periodic images. Each functional takes the same structure, which r²SCAN+rVV10 in our DFT code relaxed, mostly from a learned potential's proposal. Each element's binding energies are tied to one measured line, so the functionals' agreement on their size shows little, and it's their changes between members that test them. The runs have a frozen core, and on our test molecules r²SCAN's 2p shifts of Al, Si, P and S were on average 6 to 7% larger than all-electron PySCF's, by up to 0.6 eV, and some metals' were off by as large a share or more. A small shift whose initial- and final-state parts nearly cancel can be off by a larger one. A member with unlike atoms of an element gives the sort that its note names. Unless the quantity names an element, that atom can be of another element from one member to the next, as the one that binds comes first. Outside metals each face has its own zero, its vacuum level, so a change of binding energy between faces includes that of their potentials, and spectra wouldn't show it as it stands. Members can differ in their site and coverage, and their own records have the known errors."], "members": [{"member": "bare C54-TiSi₂(001)", "note": "1s of C in C3H9Si, bonded to 3 H and Si, and to Ti of the surface; its sort is unchecked against measurements", "r²SCAN": 284.62, "RPBE": 284.59, "PBEsol": 284.59}, {"member": "bare CoSi₂(111), ending in a Si–Co–Si trilayer", "note": "1s of C in C3H9Si, bonded to 3 H and Si; its sort is unchecked against measurements", "r²SCAN": 283.01, "RPBE": 283.13, "PBEsol": 283.15}, {"member": "bare RuAl(110)", "note": "1s of C in CH3, bonded to 3 H, and to 2 Ru of the surface; its sort is unchecked against measurements", "r²SCAN": 283.74, "RPBE": 283.82, "PBEsol": 283.9}], "agreement": {"margin": 0.1, "all methods": {"on_each_member's_sign": {"agree": 3, "disagree": 0}, "on_each_pair's_order": {"agree": 3, "disagree": 0}}, "RPBE against r²SCAN": {"on_each_member's_sign": {"agree": 3, "disagree": 0}, "on_each_pair's_order": {"agree": 3, "disagree": 0}, "mean_difference": 0.0567, "mean_absolute_difference_as_percent_of_the_mean_size": 0.0, "mean_absolute_difference_in_changes_between_members_as_percent_of_their_mean_size": 9.3}, "PBEsol against r²SCAN": {"on_each_member's_sign": {"agree": 3, "disagree": 0}, "on_each_pair's_order": {"agree": 3, "disagree": 0}, "mean_difference": 0.09, "mean_absolute_difference_as_percent_of_the_mean_size": 0.0, "mean_absolute_difference_in_changes_between_members_as_percent_of_their_mean_size": 11.8}}}, {"quantity": "shift from free SiHMe3's C bonded to 3 H and Si, in eV", "methods_and_checks": ["Plane-wave PAW DFT in VASP 6.6.1, as the difference of total energies with and without a core hole, corrected on a surface for the hole's periodic images. Each functional takes the same structure, which r²SCAN+rVV10 in our DFT code relaxed, mostly from a learned potential's proposal. Each element's binding energies are tied to one measured line, so the functionals' agreement on their size shows little, and it's their changes between members that test them. The runs have a frozen core, and on our test molecules r²SCAN's 2p shifts of Al, Si, P and S were on average 6 to 7% larger than all-electron PySCF's, by up to 0.6 eV, and some metals' were off by as large a share or more. A small shift whose initial- and final-state parts nearly cancel can be off by a larger one. A member with unlike atoms of an element gives the sort that its note names. Unless the quantity names an element, that atom can be of another element from one member to the next, as the one that binds comes first. Outside metals each face has its own zero, its vacuum level, so a change of binding energy between faces includes that of their potentials, and spectra wouldn't show it as it stands. Members can differ in their site and coverage, and their own records have the known errors."], "members": [{"member": "bare C54-TiSi₂(001)", "note": "1s of C in C3H9Si, bonded to 3 H and Si, and to Ti of the surface; counted from free SiHMe3's C bonded to 3 H and Si; its sort is unchecked against measurements", "r²SCAN": -1.54, "RPBE": -1.66, "PBEsol": -1.55}, {"member": "bare CoSi₂(111), ending in a Si–Co–Si trilayer", "note": "1s of C in C3H9Si, bonded to 3 H and Si; counted from free SiHMe3's C bonded to 3 H and Si; its sort is unchecked against measurements", "r²SCAN": -1.62, "RPBE": -1.72, "PBEsol": -1.63}, {"member": "bare RuAl(110)", "note": "1s of C in CH3, bonded to 3 H, and to 2 Ru of the surface; counted from free SiHMe3's C bonded to 3 H and Si; its sort is unchecked against measurements", "r²SCAN": -1.43, "RPBE": -1.5, "PBEsol": -1.29}], "agreement": {"margin": 0.1, "all methods": {"on_each_member's_sign": {"agree": 3, "disagree": 0}, "on_each_pair's_order": {"agree": 2, "disagree": 0, "too_close_to_tell": 1}}, "RPBE against r²SCAN": {"on_each_member's_sign": {"agree": 3, "disagree": 0}, "on_each_pair's_order": {"agree": 2, "disagree": 0, "too_close_to_tell": 1}, "mean_difference": -0.0967, "mean_absolute_difference_as_percent_of_the_mean_size": 6.3, "mean_absolute_difference_in_changes_between_members_as_percent_of_their_mean_size": 26.3}, "PBEsol against r²SCAN": {"on_each_member's_sign": {"agree": 3, "disagree": 0}, "on_each_pair's_order": {"agree": 2, "disagree": 0, "too_close_to_tell": 1}, "mean_difference": 0.04, "mean_absolute_difference_as_percent_of_the_mean_size": 3.5, "mean_absolute_difference_in_changes_between_members_as_percent_of_their_mean_size": 78.9}}}, {"quantity": "shift from the substrate's own line, of a surface atom that the species has changed, in eV", "methods_and_checks": ["Plane-wave PAW DFT in VASP 6.6.1, as the difference of total energies with and without a core hole, corrected on a surface for the hole's periodic images. Each functional takes the same structure, which r²SCAN+rVV10 in our DFT code relaxed, mostly from a learned potential's proposal. Each element's binding energies are tied to one measured line, so the functionals' agreement on their size shows little, and it's their changes between members that test them. The runs have a frozen core, and on our test molecules r²SCAN's 2p shifts of Al, Si, P and S were on average 6 to 7% larger than all-electron PySCF's, by up to 0.6 eV, and some metals' were off by as large a share or more. A small shift whose initial- and final-state parts nearly cancel can be off by a larger one. A member with unlike atoms of an element gives the sort that its note names. Unless the quantity names an element, that atom can be of another element from one member to the next, as the one that binds comes first. Outside metals each face has its own zero, its vacuum level, so a change of binding energy between faces includes that of their potentials, and spectra wouldn't show it as it stands. Members can differ in their site and coverage, and their own records have the known errors."], "members": [{"member": "bare C54-TiSi₂(001)", "note": "2p3/2 of surface Ti bonded to 8 Si, and to C of the species; its sort is unchecked against measurements", "r²SCAN": 0.59, "RPBE": 0.54, "PBEsol": 0.55}, {"member": "bare CoSi₂(111), ending in a Si–Co–Si trilayer", "note": "2p3/2 of surface Co bonded to 7 Si, and to Si of the species; its sort is unchecked against measurements", "r²SCAN": -0.03, "RPBE": -0.05, "PBEsol": -0.05}, {"member": "bare RuAl(110)", "note": "3d5/2 of surface Ru bonded to 6 Al and 4 Ru, and to C and Si of the species; its sort is unchecked against measurements", "r²SCAN": 0.43, "RPBE": 0.39, "PBEsol": 0.37}], "agreement": {"margin": 0.1, "all methods": {"on_each_member's_sign": {"agree": 2, "disagree": 0, "too_close_to_tell": 1}, "on_each_pair's_order": {"agree": 3, "disagree": 0}}, "RPBE against r²SCAN": {"on_each_member's_sign": {"agree": 2, "disagree": 0, "too_close_to_tell": 1}, "on_each_pair's_order": {"agree": 3, "disagree": 0}, "mean_difference": -0.0367, "mean_absolute_difference_as_percent_of_the_mean_size": 10.5, "mean_absolute_difference_in_changes_between_members_as_percent_of_their_mean_size": 4.8}, "PBEsol against r²SCAN": {"on_each_member's_sign": {"agree": 2, "disagree": 0, "too_close_to_tell": 1}, "on_each_pair's_order": {"agree": 3, "disagree": 0}, "mean_difference": -0.04, "mean_absolute_difference_as_percent_of_the_mean_size": 11.4, "mean_absolute_difference_in_changes_between_members_as_percent_of_their_mean_size": 6.5}}}]}